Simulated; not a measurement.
{"formula": "Sr3Co(CN)3", "space_group": "P6_3/m", "property": "point defect", "of": {"defect": "C vacancy"}, "method": {"name": "r²SCAN supercell at one k-point, searched from several starting structures in PBEsol, corrected for its size, and set against HSE06's band edges", "program": "VASP 6.6.1, with our DFT code for the band edges and the permittivity, and pydefect 0.10.1 for the correction"}, "notes": ["Charges from +2 to −2 were calculated, in a supercell of 60 atoms whose images lie 10.2 Å apart. There, at one mean-value k-point, away from Γ, VASP relaxed ten defect structures with PBEsol, and then, with r²SCAN, the best at each charge that the defect held. A relaxation stops, often at its first step in the second functional, once it is predicted to gain under 4 meV more in the first or 8 meV in the second, and that gain is counted. One that runs out of steps may have up to 50 meV left. The size correction (after Kumagai and Oba) uses a static permittivity of 10.2 to 12.8 by axis.", "The remaining notes are on the crystal's structure and ground state.", "The gap in r²SCAN is typically 20 to 30% too narrow, by our tests."], "caution": "Some of these results are doubtful; see the notes after them.", "structure": {"cell": {"a": 8.68, "c": 5.389}, "sites": [["Sr", "6h", 0.372, 0.0655, 0.25], ["Co", "2c", "1/3", "2/3", 0.25], ["C", "6h", 0.1492, 0.6957, 0.25], ["N", "6h", 0.0236, 0.7248, 0.25]], "relaxed_in": "r²SCAN", "starting_structure": "a calculated one from the Materials Project"}, "values": {"host_band_gap_eV": 1.69, "stable_charges": [1, 0, -1, -2], "transition_levels": [{"charges": "+1/0", "above_valence_band_eV": 0.48, "below_conduction_band_eV": 1.21}, {"charges": "0/-1", "above_valence_band_eV": 0.84, "below_conduction_band_eV": 0.85}, {"charges": "-1/-2", "above_valence_band_eV": 1.52, "below_conduction_band_eV": 0.17}], "formation_energy_with_fermi_level_at_valence_band_top_eV": {"+2": 0.87, "+1": 0.5, "0": 0.98, "-1": 1.82, "-2": 3.34}, "formation_energy_with_fermi_level_in_mid_gap_eV": 0.97, "growth_for_these_energies": {"favours_the_defect": "most", "chemical_potentials_from_elements_at_0_K_eV": {"C": -0.62}, "in_equilibrium_with": ["elemental Co", "solid Sr₆Co(CN₂)₂N₃ from the Materials Project", "solid Sr₂N from the Materials Project"]}, "opposite_growth": {"chemical_potentials_from_elements_at_0_K_eV": {"C": 0.0}, "in_equilibrium_with": ["elemental C"], "adds_to_formation_energy_eV": 0.62}, "unpaired_electrons": {"+1": 1, "0": null, "-1": 1, "-2": 0}, "capture_of_a_carrier": {"charge_before": 0, "captures": "electron", "zero_phonon_line_eV": 0.85, "relaxation_energy_eV": 0.42, "mean_phonon_energy_meV": 71, "huang_rhys_factor": null, "classical_barrier_to_nonradiative_capture_eV": 0.11, "emission_peak_if_radiative_eV": null, "emission_width_at_300_K_eV": null}}, "ground_state": {"method": "r²SCAN", "program": "our DFT code", "energy_above_hull_meV_per_atom": 0, "magnetic_order": "none"}, "notes_on_the_results": {"notes": ["Aligned by the mean electrostatic potential, HSE06's valence-band top lies 0.17 eV below r²SCAN's, and its conduction-band bottom 0.29 eV above r²SCAN's, whose gap is 1.22 eV with the supercell's settings. Unless it is said below, a deep level stays put while those edges move, so its depth changes by that edge's shift.", "At a charge of 0, its nearest N (at first 1.24 Å away) moves about 0.85 Å inwards. At a charge of −1, with one unpaired electron and 70% of the atoms' spin on one Co, its nearest N (at first 1.24 Å away) moves about 0.7 Å inwards. At a charge of +1, with one unpaired electron and 70% of the atoms' spin on one Co, its nearest N (at first 1.24 Å away) moves about 0.9 Å inwards. At a charge of −2, its nearest N (at first 1.24 Å away) moves about 0.55 Å inwards.", "At a charge of 0 the defect can capture an electron from the conduction-band bottom, which frees 0.85 eV. The atoms then move, by 2.7 amu^½ Å in mass-weighted distance, and give 0.42 eV to phonons, so the emission peaks at 0.43 eV. Of that relaxation, 0.18 eV is the correction for the cell's size, mostly for the ions' polarisation beyond it. The motion and its forces are only those within the cell. By the forces that set off that motion, the phonons' mean energy is 71 meV, and so the Huang–Rhys factor is 5.9. That makes the band 0.41 eV wide at half its height in the cold, and 0.43 eV at 300 K. The two states' parabolas cross 0.11 eV up, which is the classical barrier to capture without light. Any error in HSE06's gap passes into these energies. Stiff modes rule the phonons' mean energy, and far softer ones the atoms' motion, so that Huang–Rhys factor can't be trusted. By these energies so much of what the capture frees goes to phonons that it would hardly give light, so its peak and width are only for information. In our tests in GaN, this method's emission peaks were 0.15 to 0.9 eV too low.", "The spin isn't settled, since with two unpaired electrons the charge of 0 lies only about 0.07 eV higher than with none. That near the conduction-band bottom, and at so high a charge, (−1/−2) may not lie in the gap at all, given the error of the correction for the cell's size.", "N₂ is taken as no richer than at 1000 K and 1 bar, and all else is at 0 K. With the Fermi level less than 0.02 eV below the conduction-band bottom its energy is below zero, so it would form until it had pushed the Fermi level back.", "The level (−1/−2) lies inside r²SCAN's own conduction band, and would leave the gap if it moved with that edge to HSE06's. Each charge's spin was chosen at a k-point that splits degenerate levels, and in PBEsol unless another came close there, so a higher one may be the true one. HSE06 may make the gap of a non-magnetic compound of Co far too wide, as it does pyrite's by over 1 eV, so levels may lie nearer one edge or both than is given. The edges' error also passes into the formation energies of charged states, and of those with a shallow or localised carrier."], "on_the_method": {"known_error": "This sort of defect wasn't checked systematically, but donors' levels deeper than 0.1 eV were 0.4 eV from measured ones on average, and anion vacancies' 0.6 eV; formation energies were 0.5 eV off for Schottky and Frenkel pairs, nearly all in halides, and a like calculation of neutral oxygen vacancies was 0.8 eV off."}}, "run_times": {"this_property": ["Our DFT code, r²SCAN single point (20 atoms, 45 k-points): 8 s on 4 vCPUs (Intel Xeon 6975P-C).", "Our DFT code, HSE06 single point with band energies (20 atoms, 45 k-points, bands at 1 k-point): 74 s on 16 vCPUs (AMD EPYC).", "Our DFT code, r²SCAN single point with band energies (20 atoms, 96 k-points, bands at 4 k-points): 18 s on 4 vCPUs (AMD EPYC).", "Our DFT code, r²SCAN DFPT Γ-point phonons, permittivity and Born charges with their ground state (20 atoms, 45 k-points, further k-points of its own for the field's response): 50 s on 16 vCPUs (AMD EPYC).", "pydefect, finite-size charge corrections, 14 runs: 2 to 3 s each on 4 vCPUs (AMD EPYC), summing to 30 s.", "Its runs, timed or not, include those on the perfect crystal, and any on an element, but not those behind its hull of competing phases."]}}